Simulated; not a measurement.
{"formula": "MgHg3Se4", "space_group": "P-43m", "property": "point defect", "of": {"defect": "Al on Mg's site"}, "method": {"name": "r²SCAN+rVV10 supercell at one k-point, searched from several starting structures in PBEsol, corrected for its size, and set against HSE06's band edges", "program": "VASP 6.6.1, with our DFT code for the band edges and the permittivity, and pydefect 0.10.1 for the correction"}, "notes": ["Charges from +1 to −1 were calculated, in a supercell of 48 atoms whose images lie 10.5 Å apart. There, at one mean-value k-point, away from Γ, VASP relaxed nine defect structures with PBEsol, and then, with r²SCAN+rVV10, the best at each charge that the defect held. A relaxation stops, often at its first step in the second functional, once it is predicted to gain under 4 meV more in the first or 8 meV in the second, and that gain is counted. One that runs out of steps may have up to 50 meV left. The size correction (after Kumagai and Oba) uses a static permittivity of 18.2, from our DFT code's perturbation theory with r²SCAN. That functional gives this crystal a direct gap of only 0.33 eV, so the permittivity is a rough one, from a coarse k-mesh that avoids the points of high symmetry.", "The remaining notes are on the crystal's structure and ground state.", "The ground state's two gaps alone don't show whether spin–orbit coupling has inverted the bands."], "caution": "Some of these results are doubtful; see the notes after them.", "values": {"host_band_gap_eV": 0.77, "stable_charges": [1, 0], "transition_levels": [{"charges": "+1/0", "above_valence_band_eV": 0.76, "below_conduction_band_eV": 0.0, "kind": "shallow donor"}], "formation_energy_with_fermi_level_at_valence_band_top_eV": {"+1": -0.96, "0": -0.2}, "formation_energy_with_fermi_level_in_mid_gap_eV": -0.57, "growth_for_these_energies": {"favours_the_defect": "most", "chemical_potentials_from_elements_at_0_K_eV": {"Al": -1.83, "Mg": -2.44}, "in_equilibrium_with": ["the phases into which the crystal would decompose, in its place", "elemental Hg", "solid HgSe from the Materials Project", "solid MgSe from the Materials Project", "solid HgAl₂Se₄ from the Materials Project"]}}, "structure": {"cell": {"a": 6.089}, "sites": [["Mg", "1a", 0, 0, 0], ["Hg", "3c", 0, 0.5, 0.5], ["Se", "4e", 0.2437, 0.2437, 0.2437]], "relaxed_in": "r²SCAN+rVV10", "starting_structure": "a calculated one, made by putting other elements into a structure from the Materials Project or the Crystallography Open Database and relaxing it with the learned potential PET-OMat"}, "ground_state": {"method": "r²SCAN+rVV10", "program": "our DFT code", "energy_above_hull_meV_per_atom": 37, "magnetic_order": "none"}, "notes_on_the_results": {"notes": ["Its formation energy is below zero at every Fermi level, so either the crystal takes up this defect in bulk, or a competing phase that would limit it isn't listed.", "Aligned by the mean electrostatic potential, HSE06's valence-band top lies 0.25 eV below r²SCAN+rVV10's, and its conduction-band bottom 0.24 eV above r²SCAN+rVV10's, whose gap is 0.28 eV with the supercell's settings. These values leave out spin–orbit coupling, which narrows the ground state's gap by 0.10 eV. Unless it is said below, a deep level stays put while those edges move, so its depth changes by that edge's shift.", "The level (+1/0) is shallow: no deeper state of its electron was found by a search that began in PBEsol, and a hydrogen-like model with a calculated band mass of 0.072 free-electron masses binds it by under 0.01 eV.", "At a charge of +1, it has 4 Se at 2.43 Å, where Mg had 4 Se at 2.57 Å.", "These energies put the crystal 37 meV per atom above its competing phases of other formulas, so it is taken as level with them, which narrows the chemical potentials' range or fixes them.", "At a charge of −1 the extra electrons spread widely from each of the search's usual starting structures that settled in PBEsol, whose conduction band lies too low. So three distorted starting structures were relaxed again at a k-point where that band lies 0.10 eV higher. None gave a settled structure with those electrons localised in the gap. A DX centre isn't ruled out.", "With the Fermi level at the valence-band top, the formation energy is 3.54 eV at a charge of −1. By these runs that charge is never stable, and in a larger cell the defect may not keep it.", "With so narrow a gap in r²SCAN the bands are far from parabolic, so the band mass is rough, and so is a shallow level's depth. Only the nearest neighbours are listed, so longer bonds may be left out.", "Another form of this crystal is 1 meV per atom lower, so this one may be unstable to a distortion that this supercell can't hold.", "The remaining notes are on the crystal's structure and ground state.", "In r²SCAN+rVV10, a gap as narrow as this crystal's is often half the real one, or less."], "on_the_method": {"known_error": "Twenty donors' levels were 0.15 eV from measured ones on average, but the seven deeper than 0.1 eV were 0.4 off and the worst 1.4; formation energies were 0.5 eV off for Schottky and Frenkel pairs, nearly all in halides, and a like calculation of neutral oxygen vacancies was 0.8 eV off."}}, "run_times": {"this_property": ["Our DFT code, r²SCAN single point, 2 runs (8 atoms): 5 s (54 k-points) and 7 s (256 k-points) on 4 vCPUs (AMD EPYC).", "Our DFT code, r²SCAN single point with band energies, 3 runs (8 atoms, 5×5×5 k-mesh): from 6 s (bands at 2 k-points) to 10 s (bands at 36 k-points) on 4 vCPUs (AMD EPYC), summing to 25 s.", "Our DFT code, HSE06 single point with band energies (8 atoms, 5×5×5 k-mesh, bands at 1 k-point): 47 s on 16 vCPUs (AMD EPYC).", "Our DFT code, r²SCAN single point with band energies (8 atoms, 5×5×5 k-mesh, bands at 4 k-points): 7 s on 4 vCPUs (AMD EPYC).", "Our DFT code, r²SCAN DFPT permittivity and Born charges with their ground state (8 atoms, 32 k-points): 3.6 min on 4 vCPUs (AMD EPYC).", "Our DFT code, r²SCAN DFPT Γ-point phonons with their ground state (8 atoms, 32 k-points): 11 min on 4 vCPUs (AMD EPYC).", "pydefect, finite-size charge corrections, 9 runs: 2 to 3 s each on 4 vCPUs (AMD EPYC), summing to 21 s.", "Its runs, timed or not, include those on the perfect crystal, and any on an element, but not those behind its hull of competing phases."]}}